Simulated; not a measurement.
{"formula": "Ca2FeMoO6", "space_group": "C2/m", "property": "orbital make-up of the electronic states", "method": {"name": "r²SCAN+U (U = 2.5 eV on Fe and 2.7 eV on Mo), with Löwdin's projections of the states", "program": "our DFT code", "known_error": "In our tests on eleven compounds of Cr to Ni, VASP's U, which acts on other orbitals than our DFT code's, gave the d states 1 to 9 points more of the valence edge, in one made the lowest empty state another band's, and moved the d states' centre up by up to 0.4 eV and the anion's p down by up to 0.6 in the five where those were compared, while another choice of orbitals often changes a share by 10 to 60% of itself."}, "notes": ["Our DFT code projects the states on free atoms' orbitals, made orthogonal by Löwdin's method, and our own script averages over energy, so counts and shares are approximate.", "A shell's centre is the mean energy of the middle 80% of its filled states, over all its element's atoms, and its marks are the means around their 10% and 90% points. Its count includes its share of the bonds, so a formally empty shell has one too.", "What a shell has below the lowest energy that is counted, as in the 2s bands of N, O and F, is left out, so its count can be short.", "Energies are from the valence-band top, and states are counted down to −12 eV. A shell may have gaps between its marks, so its centre is a mean and needn't be a level. Weight in a distant band can pull a mark far out, and the centre too.", "The U lowers the filled states of the shell that it acts on and raises the empty ones, so these figures depend on its size.", "The shares of the highest filled and the lowest empty state are means over any states that are degenerate with them. Those within 0.3 eV can differ, since a flatter band nearby can outweigh that state.", "The rest of the states lies in shells that aren't named, such as most elements' outer s, or in no orbital, as between the atoms. Most metals' empty p shells aren't projected on, so their neighbours' counts and shares take in part of that weight.", "The empty d shell of Ca is projected on for the shares, and not for the counts.", "The d shell of Ca is wide enough to take in part of the neighbours' states, so its weight in the filled states can be too high.", "The remaining notes are on the crystal's structure and ground state.", "In our tests on oxides, the gap in r²SCAN with a U missed measured ones by 0.5 eV on average, and was about as often too wide as too narrow.", "r²SCAN+U can choose the wrong magnetic order, or give one to a crystal that really has none."], "caution": "The crystal's structure or ground state is in some doubt; see the notes after the results.", "values": {"filled_shells": {"Fe 3d": {"electrons_per_atom": 6.1, "centre_eV": -3.97, "lower_mark_eV": -6.7, "upper_mark_eV": -0.6}, "Mo 4d": {"electrons_per_atom": 3.3, "centre_eV": -6.23, "lower_mark_eV": -7.3, "upper_mark_eV": -3.8}, "O 2p": {"electrons_per_atom": 5.1, "centre_eV": -4.26, "lower_mark_eV": -6.7, "upper_mark_eV": -2.4}}, "shares_within_0.3_eV_of_the_valence_band_top_percent": {"Fe 3d": 78, "O 2p": 14, "Mo 4d": 6, "Ca 3d": 1, "the rest": 1}, "shares_within_0.3_eV_of_the_conduction_band_bottom_percent": {"Mo 4d": 59, "O 2p": 25, "Fe 3d": 6, "Ca 3d": 4, "the rest": 6}, "shares_of_the_highest_filled_state_percent": {"Fe 3d": 80, "O 2p": 15, "Mo 4d": 3, "Ca 3d": 1, "the rest": 1}, "shares_of_the_lowest_empty_state_percent": {"Mo 4d": 60, "O 2p": 20, "Fe 3d": 10, "Ca 3d": 5, "the rest": 5}}, "structure": {"cell": {"a": 9.428, "b": 5.53, "c": 5.549, "beta": 125.66}, "sites": [["Ca", "4i", 0.2503, 0, 0.7317], ["Fe", "2a", 0, 0, 0], ["Mo", "2d", 0, 0.5, 0.5], ["O", "4i", 0.2596, 0, 0.1582], ["O", "8j", 0.056, 0.2589, 0.3207]], "relaxed_in": "r²SCAN+U (U = 2.5 eV on Fe and 2.7 eV on Mo)", "starting_structure": "a calculated one from the Alexandria database"}, "ground_state": {"method": "r²SCAN+U", "program": "our DFT code", "energy_above_hull_meV_per_atom": 42, "magnetic_order": "antiferromagnetic"}, "notes_on_the_results": {"notes": ["The remaining notes are on the crystal's structure and ground state.", "Another structure of this formula, a measured one (COD 4002219) in space group P2_1/c, lies 37 meV per atom below the crystal.", "The electrons with a U may settle in several states, and this is the lowest that a search found in this cell."]}, "run_times": {"this_property": ["Our DFT code, r²SCAN+U single point with density of states, 2 runs (20 atoms, 144 k-points, 864-point k-mesh for the density of states, spin-polarised): 46 to 85 s each on 16 vCPUs.", "Of these, the runs added for the analysis of the shells (methods run: r²SCAN+U) used 23 vCPU-minutes.", "Of these, the runs added for the analysis of the band edges (methods run: r²SCAN+U) used 12 vCPU-minutes.", "A calculation may also rest on runs that weren't added for it."]}}